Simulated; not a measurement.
{"formula": "C6H10N18O4", "space_group": "P2_1/c", "property": "refractive index and optical absorption", "method": {"name": "r²SCAN+rVV10 by independent particles, moved to HSE06's gap, without excitons, local fields, phonons or spin–orbit coupling", "program": "dft", "known_error": "In our tests on three crystals of molecules or rare-gas atoms the refractive index was 6 to 9% too high, partly because their relaxed cells are denser than the measured ones."}, "notes": ["Local fields, which are strong in a molecule or a molecular ion, would lower the index most along its bonds, and can halve the birefringence, though they hardly changed a carbonate's.", "The onsets rest on HSE06's gap, which is too narrow in such crystals, and leave out excitons, which lower a real edge and so take back much of that error, or reverse it. In our two tests, that gap lay 0.3 and 0.4 eV above the measured edge of absorption.", "Coordinates of k are in the reciprocal axes of the conventional cell.", "The remaining notes are on the crystal's structure and ground state.", "In a crystal of molecules, the gap in r²SCAN+rVV10 was typically 35 to 45% narrower than by G₀W₀ in our tests."], "structure": {"cell": {"a": 9.217, "b": 5.453, "c": 14.808, "beta": 100.77}, "sites": [["C", "4e", 0.0231, 0.0932, 0.4736], ["C", "4e", 0.0779, 0.5858, 0.1107], ["C", "4e", 0.2356, 0.1103, 0.009], ["H", "4e", 0.3166, 0.1025, 0.2174], ["H", "4e", 0.3132, 0.2201, 0.8082], ["H", "4e", 0.3926, 0.6165, 0.8575], ["H", "4e", 0.4722, 0.5931, 0.1154], ["H", "4e", 0.4775, 0.0988, 0.7082], ["O", "4e", 0.0235, 0.5614, 0.6773], ["O", "4e", 0.1986, 0.7085, 0.2519], ["N", "4e", 0.1008, 0.754, 0.1861], ["N", "4e", 0.145, 0.1973, 0.5269], ["N", "4e", 0.177, 0.0889, 0.6094], ["N", "4e", 0.2727, 0.0664, 0.9282], ["N", "4e", 0.2921, 0.5494, 0.5739], ["N", "4e", 0.3551, 0.6358, 0.4435], ["N", "4e", 0.3667, 0.7035, 0.5298], ["N", "4e", 0.3806, 0.1914, 0.271], ["N", "4e", 0.4591, 0.0058, 0.3301]], "relaxed_in": "r²SCAN+rVV10", "starting_structure": "a measured one from the Crystallography Open Database"}, "values": {"refractive_index_at_long_wavelengths": 1.83, "electronic_permittivity": 3.36, "refractive_index_at_589_nm": 1.92, "refractive_index_at_589_nm_by_polarisation": {"at 7° from a": 1.78, "along b": 1.98, "nearly perpendicular to the ab plane": 2.0}, "birefringence_at_long_wavelengths": 0.18, "birefringence_at_589_nm": 0.218, "abbe_number": 9.8, "onset_of_direct_absorption_at_1_per_μm_eV": 3.23, "onset_above_band_gap_eV": 0.09, "onset_of_direct_absorption_at_10_per_μm_eV": 3.23, "direct_absorption_at_589_nm_per_μm": 0, "efficiency_of_an_ideal_solar_cell_0.5_μm_thick_by_direct_absorption_percent": 2.4}, "ground_state": {"method": "r²SCAN+rVV10", "program": "dft", "energy_above_hull_meV_per_atom": 483, "magnetic_order": "none"}, "notes_on_the_results": {"notes": ["Every transition is moved up by 0.81 eV, which makes the least direct gap 3.23 eV, as in HSE06. The band gap in HSE06 is 3.13 eV, and without phonons nothing is absorbed between the two.", "The transition across r²SCAN+rVV10's least direct gap, at the zone-boundary point k = (0.5, 0, 0), is weak: its Kane energy 2|p|²/m is 0.75 eV, as a mean over polarisations. That is summed over the 2 transitions within about 0.03 eV of the lowest. The first transition at that point whose mean Kane energy is 1 eV or more lies 1.16 eV higher. But absorption is strong just above that gap, so the transition across the least direct gap doesn't describe the edge.", "Some polarisation reaches 1 per μm at 3.23 eV, and at 3.81 eV all of them do, a spread of 0.58 eV. The first polarisation lies along b and the last at 8° from a, 90° apart.", "Up to 10 eV, the mean ε₂, smoothed by 0.1 eV, has 5 peaks, of which the lowest in energy and the most prominent are 4.2 at 3.3 eV, 2.1 at 4.4 eV, 2.6 at 5.1 eV and 2.6 at 6.1 eV.", "Sunlight (AM1.5G) offers 1.2 mA/cm² above the band gap of 3.13 eV, of which a film 500 nm thick on a mirror, with no reflection at its front, absorbs 0.9 by direct transitions. With only the radiative loss of a perfect absorber with that gap, a film's efficiency would be 2.4%."]}, "run_times": {"this_property": ["HSE06 single point with band energies (76 atoms, 18 k-points, bands at 8 k-points): 59 s on 32 vCPUs (Intel Xeon).", "r²SCAN+rVV10 single point with independent-particle optics (76 atoms, 24 k-points, 12-point k-mesh for the optics, 328 bands, k·p interpolation between the k-points): 63 s on 16 vCPUs (Intel Xeon).", "r²SCAN+rVV10 single point with independent-particle optics (76 atoms, 24 k-points, 1 k-point for the optics, 98 empty bands): 86 s on 16 vCPUs (Intel Xeon).", "Together these used 71 vCPU-minutes."]}}